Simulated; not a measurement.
{"formula": "In7AlP8", "space_group": "F-43m", "property": "doping limits", "method": {"name": "r²SCAN+rVV10 supercells of the charged native defects, at one k-point, corrected for their size, and set against HSE06's band edges", "program": "VASP 6.6.1, with our DFT code for the band edges and the permittivity, and pydefect 0.10.1 for the correction", "known_error": "Where two crystals' limits differed by 0.75 eV or more, the one with the lower value had reached the higher measured carrier density in 26 of 26 p-type pairs, mostly against three oxides, and 36 of 47 n-type ones, and in wide gaps the limits can be too hopeful by 0.7 eV or more."}, "notes": ["A limit is the Fermi level at which the first of these native defects costs nothing, and says nothing of whether a dopant dissolves or is shallow.", "The remaining notes are on the crystal's structure and ground state.", "The gap in r²SCAN+rVV10 is typically 20 to 30% too narrow, by our tests."], "values": {"host_band_gap_eV": 1.7, "p_type_limit_above_valence_band_eV": -0.21, "n_type_limit_below_conduction_band_eV": -0.54, "growth_for_these_limits": "the best for each doping"}, "structure": {"cell": {"a": 11.663}, "sites": [["In", "4a", 0, 0, 0], ["In", "24g", 0.0006, 0.25, 0.25], ["Al", "4b", 0.5, 0.5, 0.5], ["P", "16e", 0.3806, 0.3806, 0.3806], ["P", "16e", 0.875, 0.875, 0.875]], "relaxed_in": "r²SCAN+rVV10", "starting_structure": "an ordered model of a disordered alloy, made by putting other elements into a structure from the Materials Project or the Crystallography Open Database and relaxing it with the learned potential PET-OMat"}, "ground_state": {"method": "r²SCAN+rVV10", "program": "our DFT code", "energy_above_hull_meV_per_atom": 9, "magnetic_order": "none"}, "notes_on_the_results": {"notes": ["The limits are from vacancies of In, Al and P; interstitial In, Al and P; the antisites P on Al, P on In, Al on P, In on P and In on Al. Net charges are in brackets, with any spin. With its electrons paired, each is taken at its usual charges, or, if it has none, at growing charges of both signs, up to one that is too great for it, and beyond 4 only as far as its ions' full charges lead. Unpaired electrons are tried where one of those states has a level for them. A listed state needn't be the defect's stable one anywhere in the gap, and at a high charge may include carriers that the host traps beside it. The supercell has 64 atoms, and its images lie 11.7 Å apart. There, at one mean-value k-point, away from Γ, VASP relaxed 58 defect structures with PBEsol, and then, with r²SCAN+rVV10, each defect's best at each charge that it held. A relaxation stops, often at its first step in the second functional, once it is predicted to gain under 4 meV more in the first or 8 meV in the second, and that gain is counted. One that runs out of steps may have up to 50 meV left. The size correction (after Kumagai and Oba) uses a static permittivity of 12.0.", "Aligned by the mean electrostatic potential, HSE06's valence-band top lies 0.24 eV below r²SCAN+rVV10's, and its conduction-band bottom 0.11 eV above r²SCAN+rVV10's, whose gap is 1.35 eV with the supercell's settings. The chemical potentials are bounded by the crystal's competing phases, calculated in our DFT code with r²SCAN+rVV10 at 0 K. Any lower form of its own formula is ignored. These energies put the crystal 9 meV per atom above its competing phases of other formulas, which is within the functional's error, so it is taken as level with them, which narrows the chemical potentials' range or fixes them.", "p-type limit: −0.21 eV, counted from the valence-band top into the gap, and so inside the band. Only with the Fermi level there would interstitial Al (3+) and P on In (2+) cost nothing. By HSE06's edges that is too near the edge to tell whether p-type doping is hindered. This is with chemical potentials, counted from the elements at 0 K, of −0.32 eV for In, −1.08 eV for Al and −0.38 eV for P, in equilibrium with solid InP from the Materials Project and solid InAlP₂ from Alexandria.", "In that growth, with the Fermi level at the valence-band top, the formation energies, in the order in which the donors would pin it, are 0.64 eV for interstitial Al (3+), 0.43 eV for P on In (2+), 1.24 eV for interstitial In (3+), 1.37 eV for the P vacancy (3+), 0.98 eV for P on Al (2+), 2.21 eV for interstitial P (3+), 1.47 eV for interstitial Al (2+, spin 1/2), 1.72 eV for the P vacancy (2+, spin 1/2), 1.88 eV for interstitial In (2+, spin 1/2), 2.33 eV for interstitial P (2+, spin 1/2), 1.30 eV for the P vacancy (+), 1.40 eV for P on In (+, spin 1/2), 1.70 eV for P on Al (+, spin 1/2), 2.50 eV for interstitial In (+) and 2.57 eV for interstitial P (+). Where a defect costs more at a greater charge, by these energies it never takes that charge with the Fermi level in the gap. Interstitial Al (3+) has 4 P at 2.40 to 2.42 Å.", "n-type limit: −0.54 eV, counted from the conduction-band bottom into the gap, and so inside the band. Only with the Fermi level there would the Al vacancy (3−) cost nothing. This is with chemical potentials, counted from the elements at 0 K, of 0.00 eV for In, −0.76 eV for Al and −0.71 eV for P, in equilibrium with elemental In, solid InP from the Materials Project and solid InAlP₂ from Alexandria. The limit depends on how stable solid InAlP₂ really is, for which only a predicted structure was used.", "In that growth, with the Fermi level at the conduction-band bottom, the formation energies, in the order in which the acceptors would pin it, are 1.62 eV for the Al vacancy (3−), 1.84 eV for the P vacancy (3−), 1.84 eV for the In vacancy (3−), 1.41 eV for In on P (2−), 1.65 eV for the P vacancy (2−, spin 1/2), 2.07 eV for Al on P (2−), 2.57 eV for the Al vacancy (2−, spin 1/2), 2.67 eV for the In vacancy (2−, spin 1/2), 1.43 eV for the P vacancy (−), 4.68 eV for interstitial P (3−), 1.61 eV for In on P (−, spin 1/2), 4.43 eV for interstitial P (2−, spin 1/2), 2.46 eV for Al on P (−, spin 1/2) and 2.87 eV for interstitial P (−). Where a defect costs more at a greater charge, by these energies it never takes that charge with the Fermi level in the gap. Around the Al vacancy (3−), its 4 nearest P (at first 2.41 Å away) move about 0.15 Å inwards.", "In on Al (2−) and In on Al (−) are left out, since each doesn't hold that charge here, and gives electrons to the conduction band or to distant atoms. Whether a defect holds a charge was tested only in PBEsol or r²SCAN, so a state that is left out might be held with the Fermi level between r²SCAN's band edge and HSE06's. The n-type limit lies beyond r²SCAN's own band edge, so such a state could pin the Fermi level sooner. A hole or an electron in a wide orbital that is made of a band's own states is taken to move with that band's edge from r²SCAN to HSE06. The formation energies above include that change, which is 0.24 eV for the P vacancy (2+, spin 1/2), 0.24 eV for the Al vacancy (2−, spin 1/2) and 0.24 eV for the In vacancy (2−, spin 1/2)."]}, "run_times": {"this_property": ["Our DFT code, r²SCAN single point, 2 runs (16 atoms): 6 s (3×3×3 k-mesh) and 10 s (5×5×5 k-mesh) on 4 vCPUs (AMD EPYC).", "Our DFT code, r²SCAN single point with band energies, 3 runs (16 atoms): from 11 s (3×3×3 k-mesh, bands at 2 k-points) to 17 s (4×4×4 k-mesh, bands at 4 k-points) on 4 vCPUs (AMD EPYC), summing to 42 s.", "Our DFT code, HSE06 single point (16 atoms, 4×4×4 k-mesh): 47 s on 16 vCPUs (AMD EPYC).", "Our DFT code, r²SCAN DFPT Γ-point phonons, permittivity and Born charges with their ground state (16 atoms, 4×4×4 k-mesh, 4×4×4 k-mesh for the density and further k-points of its own for the field's response): 74 s on 16 vCPUs (AMD EPYC).", "pydefect, finite-size charge corrections, 87 runs: 2 to 3 s each on 4 vCPUs, summing to 3.4 min.", "Its runs, timed or not, include those on the perfect crystal, and any on an element, but not those behind its hull of competing phases."]}}